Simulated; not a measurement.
{"formula": "Y6Te5Se", "space_group": "C2/m", "property": "Bader charges", "method": {"name": "r²SCAN+rVV10, with Bader's analysis of the density", "program": "our DFT code", "known_error": "In our tests on over 100 crystals, our DFT code's and VASP's mean charges of an element differed by 0.01 e in the median, and by about 0.3 e at most, in perchlorates, where our DFT code's match a calculation with all the electrons."}, "notes": ["Sites are numbered by element in the order of the structure's list, and are given only where an element's atoms differ by 0.05 e or more.", "A Bader charge is not an oxidation state: in a salt it's usually smaller, and in an alloy it also counts how the atoms share the space.", "Our own script averages the atoms' charges, and gives any maximum of the density on a bond between two like atoms of a non-metal or metalloid to those atoms.", "Electrons between the atoms, as in an electride, count as an atom's unless the density has a maximum there.", "The values leave out spin–orbit coupling."], "structure": {"cell": {"a": 7.468, "b": 12.916, "c": 7.431, "beta": 109.28}, "sites": [["Y", "4i", 0.2786, 0, 0.737], ["Y", "8j", 0.2252, 0.3485, 0.7272], ["Te", "2a", 0, 0, 0], ["Te", "4g", 0, 0.3233, 0], ["Te", "4h", 0, 0.1641, 0.5], ["Se", "2d", 0, 0.5, 0.5]], "relaxed_in": "r²SCAN+rVV10", "starting_structure": "a calculated one from the Alexandria database"}, "values": {"mean_charges_e": {"Y": 1.61, "Te": -1.52, "Se": -2.09}, "charges_of_unlike_sites_e": {"Te1": -1.48, "Te2": -1.5, "Te3": -1.55}, "mean_basin_volumes_Å3": {"Y": 17.2, "Te": 40.5, "Se": 32.5}}, "ground_state": {"method": "r²SCAN+rVV10", "program": "our DFT code", "energy_above_hull_meV_per_atom": 31, "magnetic_order": "none"}, "run_times": {"this_property": ["Our DFT code, r²SCAN+rVV10 single point with Bader charges (12 atoms, 288 k-points): 25 s on 16 vCPUs (AMD EPYC)."]}}